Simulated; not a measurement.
{"formula": "Zr2GaN", "space_group": "R3m", "property": "plasma frequency and Fermi velocity", "method": {"name": "r²SCAN", "program": "The DFT code and BoltzTraP2 26.3.1", "known_error": "In our tests on 28 metals, its plasma frequencies missed the measured ones by 13% in the median and were mostly too high, most of all in the magnets Fe and FeSn, at 1.7 and 2.6 times the measured."}, "notes": ["BoltzTraP2 interpolated the bands from 319 irreducible k-points. The sums over the Fermi surface are at 300 K, without spin–orbit coupling. The plasma frequency is Drude's, unscreened. All electrons are taken to have one mean free path λ, which isn't calculated. Correlations that make electrons heavier are left out."], "caution": "The crystal's structure or ground state is in some doubt; see the notes after the results.", "values": {"plasma_frequency_eV": 3.93, "rms_fermi_velocity_1e5_m_per_s": 5.12, "resistivity_times_mean_free_path_1e-16_ohm_m2": 16.8, "lowest_plasma_frequency_eV": 2.95, "highest_plasma_frequency_eV": 4.34, "resistivity_times_mean_free_path_along_best_axis_1e-16_ohm_m2": 14.4, "resistivity_times_mean_free_path_along_worst_axis_1e-16_ohm_m2": 24.7}, "structure": {"cell": {"a": 3.249, "c": 21.187}, "sites": [["Zr", "3a", 0, 0, 0], ["Zr", "3a", 0, 0, 0.213], ["Ga", "3a", 0, 0, 0.4392], ["N", "3a", 0, 0, 0.6078]], "relaxed_in": "r²SCAN", "starting_structure": "a calculated one from the Alexandria database"}, "ground_state": {"method": "r²SCAN", "program": "dft", "energy_above_hull_meV_per_atom": 96, "magnetic_order": "none"}, "notes_on_the_results": {"notes": ["The plasma frequency is 4.34 eV in the ab plane and 2.95 along c, with a root mean square of 3.93. On their own k-mesh, these sums have 0.36 states per eV and atom at the Fermi level.", "The resistivity times λ is 14.4 × 10⁻¹⁶ Ω m² in the ab plane and 24.7 along c, with a harmonic mean of 16.8.", "The remaining notes are on the crystal's structure and ground state.", "Another structure of this formula, one built by analogy with a form of Zr₂InN, in space group P6_3/mmc, lies 26 meV per atom below the crystal."]}, "run_times": {"this_property": ["r²SCAN single point with band energies, 3 runs (4 atoms, 722 k-points): from 11 s (bands at 144 k-points) to 19 s (bands at 320 k-points) on 4 vCPUs (AMD EPYC), summing to 44 s.", "BoltzTraP2, band interpolation and Boltzmann transport, 2 runs (4 atoms, 3 bands): 6 s (144 irreducible k-points) and 7 s (319 irreducible k-points) on 4 vCPUs (AMD EPYC).", "Together these used 3.8 vCPU-minutes."]}}